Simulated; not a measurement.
{"formula": "Y5SnGe2", "space_group": "I4/mcm", "property": "plasma frequency and Fermi velocity", "method": {"name": "r²SCAN", "program": "The DFT code and BoltzTraP2 26.3.1", "known_error": "In our tests on 28 metals, its plasma frequencies missed the measured ones by 13% in the median and were mostly too high, most of all in the magnets Fe and FeSn, at 1.7 and 2.6 times the measured."}, "notes": ["BoltzTraP2 interpolated the bands from 851 irreducible k-points. The sums over the Fermi surface are at 300 K, without spin–orbit coupling. The plasma frequency is Drude's, unscreened. All electrons are taken to have one mean free path λ, which isn't calculated. Correlations that make electrons heavier are left out.", "These are the figures of the magnetic order that is given, and can change much with that order."], "caution": "The crystal's structure or ground state is in some doubt; see the notes after the results.", "values": {"plasma_frequency_eV": 1.59, "rms_fermi_velocity_1e5_m_per_s": 2.09, "resistivity_times_mean_free_path_1e-16_ohm_m2": 45.6, "lowest_plasma_frequency_eV": 1.56, "highest_plasma_frequency_eV": 1.66, "resistivity_times_mean_free_path_along_best_axis_1e-16_ohm_m2": 42.5, "resistivity_times_mean_free_path_along_worst_axis_1e-16_ohm_m2": 47.4, "spin_polarisation_of_current_percent": 27}, "structure": {"cell": {"a": 7.9, "c": 13.57}, "sites": [["Y", "4c", 0, 0, 0], ["Y", "16l", 0.1559, 0.6559, 0.1411], ["Sn", "4a", 0, 0, 0.25], ["Ge", "8h", 0.3505, 0.8505, 0]], "relaxed_in": "r²SCAN", "starting_structure": "a calculated one from the Alexandria database"}, "ground_state": {"method": "r²SCAN", "program": "dft", "energy_above_hull_meV_per_atom": 31, "magnetic_order": "ferromagnetic", "kind_of_order_is_decided_in_this_method": false}, "notes_on_the_results": {"notes": ["The plasma frequency is 1.56 eV in the ab plane and 1.66 along c, with a root mean square of 1.59.", "The resistivity times λ is 47.4 × 10⁻¹⁶ Ω m² in the ab plane and 42.5 along c, with a harmonic mean of 45.6.", "The mean plasma frequency is 1.27 eV for the majority spin and 0.96 eV for the minority spin, which add in squares. In these sums the two spins have 0.48 and 0.11 states per eV and atom, with root-mean-square velocities of 1.85 and 2.89 × 10⁵ m/s. With one relaxation time, the current's spin polarisation is 27%, in favour of the majority spin.", "The remaining notes are on the crystal's structure and ground state.", "The magnetic order is undecided, since the lowest states are too close to rank with confidence. DFT often gives a metal weak moments that the real one lacks, so this one's may not be real."]}, "run_times": {"this_property": ["r²SCAN single point with band energies, 10 runs (16 atoms, 245 k-points, spin-polarised): from 47 s (bands at 27 k-points) to 1.7 min (bands at 320 k-points) on 16 vCPUs, summing to 12 min.", "BoltzTraP2, band interpolation and Boltzmann transport, 5 runs (16 atoms, 19 bands): from 4 s (27 irreducible k-points) to 13 s (851 irreducible k-points) on 4 vCPUs (AMD EPYC), summing to 32 s.", "Together these used 3.4 vCPU-hours."]}}